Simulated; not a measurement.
{"material": "amorphous Hf₈₈Sr₁₂ oxynitride with 21% N", "family": "amorphous high-κ oxides", "design": {"base": "Hf", "second": "Sr", "second_percent": 12, "third": null, "third_percent": 0, "fourth": null, "fourth_percent": 0, "nitrogen": 21}, "nominal_atomic_percent": {"Hf": 32.58, "N": 13.23, "O": 49.76, "Sr": 4.44}, "method": "The learned potential PET-MAD-S 1.6 cooled 6 melts of about 103 atoms (starting temperature 4400 to 4500 K) at 97 to 99 K/ps, with its pressure corrected to DFT's, to 45% of their starting temperature, and then to 300 K in a few ps. r²SCAN+rVV10 then relaxed each glass's atoms and volume at 0 K. Springs kept the hot anions from pairing. So fast a quench leaves more disorder than a real glass has, and the composition may really crystallise or unmix. VASP then calculated the cells in r²SCAN+rVV10 at one k-point, without spin. A cell counts as relaxed if no force is over 0.15 eV/Å. A learned potential proposes how the ions follow a strain or a field, and directions in which it slides are pinned. That can leave one cell's modulus a fifth too high. The moduli are Voigt's averages, an upper bound. Neighbours are counted within 1.32 times the cation's usual distance to its three nearest anions, and their means are over the cations. The mean bond length averages each kind of bond's median. The formation energy is from the elements' crystals and molecules, whose runs had their own cutoff and k-meshes, with no correction. The electrons' responses are plain r²SCAN's. The spectrum is of independent electrons on a finer mesh, with the empty bands raised by HSE06's shift. Tauc's line is fitted where α is 30,000 to 200,000 per cm, and no gap is given where it ends well below the cells' lowest transitions. The index is at 633 nm, from ε∞ in a finite field, with that spectrum's dispersion.", "check_against_measurements": {"summary": "Against measurements on dense films and bulk glasses of oxides and oxynitrides, this method's mean error, and its root-mean-square error in a change, were: density 1% low and 5% (45 cases); Young's modulus 18% low and 21% (29 cases); index 1% high and 3% (34 cases); dielectric constant κ 3% low and 37% (76 cases); Tauc gap 13% low and 23% (31 cases, and 1 with no value). Over amorphous materials of all sorts, they were 1% high and 2% for 50 bond lengths, and 1% high and 13% for 53 coordination numbers. No formation energy or thermal conductivity was compared.", "properties": {"density": {"bar": "met", "least_change_taken_as_resolved": "12%"}, "Young's modulus": {"bar": "missed, with an error in a change of 21% (23% among films), against a bar of 11% and 64% for predicting no change", "least_change_taken_as_resolved": "26%"}, "refractive index": {"bar": "missed, with an error in a change of 4.1% among films, against a bar of 3.5% and 19% for predicting no change", "least_change_taken_as_resolved": "7%"}, "dielectric constant κ": {"bar": "missed, with an error in a change of 37% (45% among films), against a bar of 15% and 90% for predicting no change", "least_change_taken_as_resolved": "57%"}, "Tauc gap": {"bar": "missed, with an error in a change of 23%, against a bar of 9% and 39% for predicting no change", "least_change_taken_as_resolved": "26%"}, "mean bond length": {"bar": "missed, with an error in a change of 2.7% among films, against a bar of 2% and 22% for predicting no change", "least_change_taken_as_resolved": "4%"}, "mean coordination number": {"bar": "missed, with an error in a change of 13% (15% among films), against a bar of 10% and 69% for predicting no change", "least_change_taken_as_resolved": "17%"}}}, "density_g_per_cm3": {"mean": 9.107, "standard_error": 0.088, "cells": 6}, "youngs_modulus_gpa": {"mean": 141.033, "standard_error": 5.185, "cells": 6}, "refractive_index": {"mean": 2.206, "standard_error": 0.011, "cells": 4}, "static_dielectric_constant": {"mean": 21.258, "standard_error": 0.564, "cells": 4}, "tauc_gap_ev": {"mean": 4.022, "standard_error": 0.086, "cells": 4}, "mean_coordination": {"mean": 6.211, "standard_error": 0.025, "cells": 6}, "mean_bond_length_angstrom": {"mean": 2.188, "standard_error": 0.005, "cells": 6}, "formation_energy_ev_per_atom": {"mean": -3.249, "standard_error": 0.004, "cells": 6}, "reuss_lower_bound_on_youngs_modulus_gpa": 132.274, "neighbours": {"Hf": {"N": {"number": 1.473, "median_distance_angstrom": 2.132}, "O": {"number": 4.592, "median_distance_angstrom": 2.109}}, "N": {"Hf": {"number": 3.61, "median_distance_angstrom": 2.132}, "Sr": {"number": 0.402, "median_distance_angstrom": 2.81}}, "O": {"Hf": {"number": 3.016, "median_distance_angstrom": 2.109}, "Sr": {"number": 0.536, "median_distance_angstrom": 2.609}}, "Sr": {"N": {"number": 1.222, "median_distance_angstrom": 2.81}, "O": {"number": 6.074, "median_distance_angstrom": 2.609}}}, "spectrum": {"note": "Near and below the gap it includes the defect states that so fast a quench leaves.", "photon_energy_ev": [3.0, 3.5, 4.0, 4.5, 5.0, 5.5, 6.0, 6.5, 7.0], "epsilon_2": [0.0, 0.0, 0.006, 0.336, 1.299, 2.513, 3.432, 4.064, 4.765]}, "notes_on_the_results": {"remarks": ["HSE06's highest filled and lowest empty levels at Γ, which may be a defect's, lie 4.02, 4.04, 4.44, 4.12 eV apart in the cells. It puts the six levels on each side of the gap 0.87 eV further apart, on average, than r²SCAN does.", "Tauc's line is fitted to the cells' mean r²SCAN spectrum of independent electrons, raised by that much, where α is 30,000 to 200,000 cm⁻¹. α first reaches 10,000 cm⁻¹ at 4.25 eV and 100,000 cm⁻¹ at 4.90 eV.", "The cells' own indices are 2.193, 2.231, 2.181, 2.219, and those cells' mean density is 9.082 g/cm³."]}, "run_times": ["melt and quench on the learned potential PET-MAD-S 1.6 (with VASP's single points, to correct its pressure), 6 runs (97 to 105 atoms): 8,205 to 9,566 s each on 4 vCPUs (AMD EPYC).", "r²SCAN+rVV10 relaxation in VASP, 6 runs (97 to 105 atoms): 488 to 1,349 s each on 16 vCPUs (AMD EPYC, Intel Xeon).", "r²SCAN response to a field in VASP, 4 runs (97 to 105 atoms): 1,703 to 2,790 s each on 16 vCPUs (AMD EPYC).", "r²SCAN+rVV10 force constants in VASP, 4 runs (97 to 105 atoms): 564 to 662 s each on 16 vCPUs (AMD EPYC).", "r²SCAN+rVV10 elastic constants in VASP, 6 runs (97 to 105 atoms): 1,114 to 4,476 s each on 16 vCPUs (AMD EPYC).", "HSE06 levels in VASP, 4 runs (97 to 105 atoms): 319 to 508 s each on 16 vCPUs (AMD EPYC).", "r²SCAN optical spectrum in VASP, 4 runs (97 to 105 atoms): 680 to 1,052 s each on 16 vCPUs (AMD EPYC)."]}